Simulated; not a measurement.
{"formula": "Y8Ge3PSe3", "space_group": "R-3m", "property": "optical response and colour of a metal", "method": {"name": "r²SCAN+rVV10", "program": "dft", "known_error": "In our tests on 21 metals, its reflectance near 633 nm missed the measured one by 4 percentage points in the median, but by 19 to 28 in copper, TiN and AuAl₂, and in an earlier test by 38 in VN."}, "notes": ["The spectrum is that of independent particles, without local fields or spin–orbit coupling. The free electrons' damping isn't calculated, but taken as 0.1 eV. The transitions between bands are smeared by 0.1 eV, and their lifetimes, which would smooth peaks and dips, are left out.", "A reflectance is a flat surface's at normal incidence, and the colour is that of its mirror reflection in daylight. They and ε are means over polarisations. The film is free-standing and has that mean ε, and the sunlight is AM1.5G. The sphere is far smaller than the wavelength, and a value for a range is a mean over photon energy.", "The lowest plasmon is taken as the first energy at which ε₁ rises through zero with an ε₂ under 2, or under 5 if that zero is sharp. The strongest peak of energy loss can lie far higher. Over 8 eV ε₁ often grazes zero, so the plasmon can be many eV wide, and another zero could have counted. Its energy hasn't been tested against measurement."], "structure": {"cell": {"a": 8.185, "c": 19.944}, "sites": [["Y", "6c", 0, 0, 0.2459], ["Y", "18h", 0.1661, 0.8339, 0.5787], ["Ge", "9d", 0.5, 0, 0.5], ["P", "3b", 0, 0, 0.5], ["Se", "9e", 0.5, 0, 0]], "relaxed_in": "r²SCAN+rVV10", "starting_structure": "a calculated one from the Alexandria database"}, "values": {"unscreened_plasma_energy_of_free_electrons_eV": 2.15, "polarisation_of_plasmon_and_onset": "none, as they are those of the mean ε", "lowest_plasmon_eV": 15.57, "interband_onset_eV": null, "reflectance_percent": {"450 nm": 33, "550 nm": 35, "633 nm": 38, "650 nm": 37}, "permittivity_at_633_nm": {"ε1": 5.6, "ε2": 11}, "interband_ε2": {"0.5 eV": 26, "0.75 eV": 15, "1 eV": 12, "1.25 eV": 12, "1.5 eV": 12, "2 eV": 11, "3 eV": 7.6, "5 eV": 7.6}, "colour_CIELAB": {"L*": 66, "a*": 4, "b*": 4, "C*": 6}, "sunlight_absorbed_by_an_opaque_piece_percent": 62, "daylight_through_a_10_nm_film_percent": 43, "width_of_hyperbolic_range_eV": 0.0, "absorption_of_a_small_sphere_in_water_um2_per_um3": {"400 to 700 nm": 16, "700 to 1350 nm": 7.2}, "mean_interband_ε2_from_800_to_2500_nm": 14}, "ground_state": {"method": "r²SCAN+rVV10", "program": "dft", "energy_above_hull_meV_per_atom": 77, "magnetic_order": "none"}, "notes_on_the_results": {"notes": ["The free electrons' plasma energy is 2.15 eV (2.2 across c and 2.1 along c). The mean ε₁ first rises through zero at 0.40 eV, but with an ε₂ of 28 that is too damped to count as a plasmon. The lowest zero that is sharp, or has little loss, is the plasmon at 15.57 eV.", "Up to 8 eV, the mean ε₂ of the transitions between bands has a local peak of 26 at 0.5 eV. It is already over 1 at 0.3 eV, the lowest energy that is looked at, so no onset is given. A clear window, in which it stays under 1 just above the plasmon, is looked for only where the plasmon lies under 5 eV.", "At 633 nm, depending on the polarisation, it reflects 39% across c and 36% along c, a contrast of 2 points by the unrounded values.", "The absorption of a small sphere of it in water has no strong, clear peak between 0.5 and 5 eV, but rises to 48 μm² per μm³ by 5 eV. The sphere's plasmon needs ε₁ near −3.5 and a small ε₂.", "From 5.97 eV to 7.48 eV, ε₁ is negative for one polarisation and positive for another, and that is the widest of several such stretches. But to count as hyperbolic it has to be larger in size than ε₂ in both, and no such range is 0.05 eV wide. Within that stretch it comes nearest at 6.72 eV, where ε is −0.66 + 6.1i across c and 0.57 + 5.5i along c."]}, "run_times": {"this_property": ["r²SCAN+rVV10 single point with independent-particle optics (15 atoms, 196 k-points, 98-point k-mesh for the optics, 240 bands, k·p interpolation between the k-points): 52 s on 16 vCPUs (Intel Xeon)."]}}